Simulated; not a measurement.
{"reaction": "[CrO₂(OH)₂] + C₄H₆O₆ ⇌ [CrO₂(C₄H₅O₆)(OH)] + H₂O", "what": "Exchange of hydroxide, oxide or water for C₄H₆O₆, to give Cr(VI) with 1 × L-tartrate, at a net charge of 0", "ligand": {"name": "L-tartrate", "as_a_neutral_molecule": "C₄H₆O₆", "SMILES_without_its_movable_protons,_and_with_its_donors_numbered": "[O-:2]C(=[O:3])[C@H]([O-:1])[C@@H]([O-:6])C([O-:4])=[O:5]"}, "about": "An equilibrium in water at 25 °C and infinite dilution, of the sort that decides what wet etches, cleans and polishes dissolve and keep in solution. A complex here has one central atom, and is given in its lowest form found, with whatever number of bound waters that has. Ions and ligands are crossed to fill series, so many of these species would really precipitate, polymerise or react further, or form too slowly to be seen, and none of that is considered.", "series": ["Exchange of hydroxide, oxide or water for C₄H₆O₆, to give M(VI) with 1 × L-tartrate, at a net charge of 0", "Exchange of hydroxide, oxide or water for L, with a charge of 0, to give Cr(VI) with 1 × L, at a net charge of 0", "Exchange of hydroxide, oxide or water for C₄H₆O₆, to give Cr(VI) with n × L-tartrate, at a net charge of 0", "Exchange of hydroxide, oxide or water for C₄H₆O₆, to give Cr(VI) with 1 × L-tartrate, at a net charge of q"], "method": {"solvent": "There are two models of the water, both inside a continuum. The fuller one gives each solute 12 explicit outer waters, beyond any that are bound to its centre. The other has no outer waters. The continuum has no hydrogen bonds, and hydrates small or highly charged ions too weakly, so without outer waters a reaction that neutralises charge is often too favourable by many powers of ten.", "structures": "The learned potential OrbMol-v2, with a cheap continuum and corrections from DFT, searched the number of bound waters, the donors, the protons' places, the shape and the conformation. The lowest forms were then relaxed in B3LYP-D4 by PySCF, in C-PCM water with SMD's radii, with def2-SVP on H to F, def2-TZVP on heavier atoms (less the main groups' f functions), and diffuse functions on N, chalcogens and halogens. They were ranked by their free energy in ωB97M-V, the main method, less 8 kJ/mol for each bound water, which is our estimate of its gain from outer waters. The lowest was given outer waters, as were any close second and any likely form with one or two more bound waters, which may last only among outer ones. The lowest of those was then taken, by that method and the potential's vibrations, or by DFT's own where those were in doubt. It's used in every method. The model with no outer waters uses the form from which that cluster was begun, which needn't be its own lowest. Except under its clusters, a species is described below as it is with no outer waters.", "outer_waters": "The learned potential searched about 250 arrangements of the outer waters on that form, and B3LYP-D4 relaxed the whole of the likeliest cluster in which the solute keeps its protons and ligands. Its vibrations are from one-sided differences of DFT's forces, less the potential's estimate of their anharmonic error. A solute X has the chemical potential of X(H₂O)₁₂, less that of (H₂O)₁₂ at a twelfth of the liquid's concentration. One minimum so stands for the liquid's many arrangements. Bound waters may come off as it relaxes, which leaves more than 12 outer ones, and those further ones are subtracted at water's own chemical potential. The solute's conformation isn't searched again among the waters, so it may keep an inner hydrogen bond that they would really open. A free ligand, or an ion with only water's ligands, usually has the mean of two or three independent searches. Any CCSD(T) value with outer waters is ωB97M-V's, plus what CCSD(T) changes in the reaction without them, in which each proton is for this counted as H₃O⁺ less H₂O. There is none if a species has another form among the waters.", "free_energies": "All methods share the terms for nuclear motion: a rigid rotor with B3LYP-D4's unscaled harmonic vibrations, from differences of its forces, with Grimme's free-rotor entropy for modes under about 100 cm⁻¹. Small imaginary wavenumbers, which waters' nearly free turns often give, count as real. The terms include the spin's multiplicity and the symmetry number, which for a complex and its clusters is that of its donors on the nearest ideal polyhedron, halved if it's chiral and its ligand isn't. A linear complex has the whole molecule's, if that is larger. Other forms, conformers and orbital degeneracy aren't counted. Solutes are at 1 mol/L, and water is the pure liquid.", "stand_ins": "So it searched again, with a closed-shell element standing in for the centre, for the outer waters of [CrO₂(OH)₂], and for the outer waters of [CrO₂(C₄H₅O₆)(OH)]. DFT relaxed both results with the real element, and the second was taken if it was clearly lower or a new form.", "energies": "Final energies are single points by PySCF, in the def2-TZVPD basis with density fitting, in SMD's continuum of water at 25 °C, with SMD18's radii for Br and I and at least 2 Å for each metal. Elements past Kr have def2's scalar-relativistic core potentials, and there is no other relativity, no spin–orbit coupling and no counterpoise correction. The second continuum is C-PCM, with 1.2 times the van der Waals radii (1.32 Å for H, and at least 2.4 Å for metals) and no surface tensions. The values in a vacuum are on the same structures. There most ions with two or more negative charges don't bind their last electrons, which only the basis holds in. CCSD(T) is a composite estimate of its basis limit in a vacuum, with ωB97M-V's solvation energy added: Hartree–Fock in quadruple zeta, MP2's correlation extrapolated from triple and quadruple zeta (both by PySCF), and Psi4's DLPNO-CCSD(T) less its local MP2 in triple zeta, with its normal cut-offs, but for a tight one on pairs and looser ones on triples. The bases are jun-cc-pV(n+d)Z for H, B to F and Al to Cl, cc-pwCVnZ for the d block, and aug-cc-pwCVnZ less its highest diffuse shell for the heavier p block, with core potentials from Cu on. The d block's outer cores and the heavier p block's d shells are correlated, and other cores are frozen. On 14 small reactions of ours, the local approximation was 0.014 eV (0.6% of their mean size) from canonical CCSD(T) on average, and at most 0.04 eV (3%), and bound every complex a little too weakly. The local approximation can err more for a metal's oxo ions than for other species. On seven such reactions it was within 0.04 eV of canonical CCSD(T) for four, and off by 1.0, 2.2 and 2.3 powers of ten for the rest, the last being for HMnO₄'s pKa with no outer waters, which it puts at −2.0 against the canonical −4.3 (about 50% off).", "water": "With outer waters, a water molecule's chemical potential is the step from (H₂O)₁₂ to (H₂O)₁₃, by the means of about 16 searches of each. Without them, it's that of one molecule in the continuum, at 55.34 mol/L.", "properties": "Charges, spins and Wiberg's bond orders are of ωB97M-V's orbitals in SMD, in intrinsic atomic orbitals that are built on the free atoms' Hartree–Fock orbitals. The frontier levels are that calculation's too, where the lowest empty one is often a diffuse state, and the dipole is about the centre of mass.", "tests": "Of 464 species that were searched again with twice the starts, 13 came out over 14 kJ/mol lower with outer waters, which is 2.5 powers of ten in a constant, and 13 as much higher. The largest fall was 25 kJ/mol. Of 925 searches of outer waters on ions that had several, 1 ended over 25 kJ/mol above their middle one, or the lower of two. Such a stray is left out, but wouldn't be noticed in a complex with a ligand, which nearly always has only one. In 189 reactions with no outer waters, ωB97M-V/def2-QZVPPD was 2.9 kJ/mol from the main method on average (4.2% of their free energies' mean size). In 189 reactions with no outer waters, ωB97M-V by Psi4 was 0.9 kJ/mol from the main method on average (1.3% of their free energies' mean size).", "runs": "The runs below include those on rival forms, whose warnings needn't apply to the forms that are used."}, "doubts": ["Some of these results are doubtful; see the notes after them."], "results": [{"model": "with 12 outer waters", "equation": "[CrO₂(OH)₂] + C₄H₆O₆ ⇌ [CrO₂(C₄H₅O₆)(OH)] + H₂O", "known_error": "We found too few measured constants of this sort to check it. As a rough guide, this is the check of our binding constants. Against 553 binding constants that were measured, or follow from measured constants, ωB97M-V's values with 12 outer waters were 2.5 powers of ten off on average (50% of their mean size), with a mean error of +1.8.", "scatter": "Independent searches of one solute's outer waters scatter by about 6 kJ/mol, which here is a standard deviation of about 1.4 in the value.", "log₁₀ K of exchange": {"ωB97M-V": 1.8, "PBE0-D3(BJ)": 1.3, "r²SCAN-D4": 2.0, "CCSD(T)": 2.9}, "agreement": "The 4 methods agree in sign, and span 1.6, or 89% of ωB97M-V's value. They share the structures and the model of the water, whose errors aren't in that spread."}, {"model": "with no outer waters", "equation": "[CrO₂(OH)₂] + C₄H₆O₆ ⇌ [CrO₂(C₄H₅O₆)(OH)] + H₂O", "known_error": "We found too few measured constants of this sort to check it. As a rough guide, this is the check of our binding constants. Against 553 binding constants that were measured, or follow from measured constants, ωB97M-V's values with no outer waters were 9.3 powers of ten off on average (185% of their mean size), with a mean error of +9.3.", "log₁₀ K of exchange": {"ωB97M-V": -1.7, "PBE0-D3(BJ)": -1.6, "r²SCAN-D4": -0.9, "LC-ωPBE-D3(BJ)": -1.4, "CCSD(T)": -0.6}, "agreement": "The 5 methods agree in sign, and span 1.1, or 65% of ωB97M-V's value. They share the structures and the model of the water, whose errors aren't in that spread.", "in_another_continuum": {"ωB97M-V in C-PCM": -1.3}}], "free_energy's_parts_kJ_per_mol": {"ωB97M-V energy in a vacuum": -1.4, "ωB97M-V SMD solvation": -7.4, "B3LYP-D4 nuclear motion, with spin and symmetry": 18.2, "total with no outer waters": 9.5, "ωB97M-V change to the model with outer waters": -19.6, "total with 12 outer waters": -10.2}, "species": [{"species": "[CrO₂(OH)₂]", "spin": "singlet", "coordination_number": 4, "shape": "tetrahedral", "bonds_to_the_centre": [{"donor": "O", "B3LYP-D4_lengths_Å": [1.563, 1.567], "ωB97M-V_bond_orders": [1.8, 1.78]}, {"donor": "OH", "B3LYP-D4_lengths_Å": [1.745, 1.745], "ωB97M-V_bond_orders": [0.86, 0.86]}], "ωB97M-V_charges_e": {"Cr": 1.5, "OH, on average": -0.29, "O, on average": -0.46}, "most_positive_proton": {"on": "O", "ωB97M-V_charge_e": 0.434, "B3LYP-D4_bond_length_Å": 0.977}, "ωB97M-V_levels_eV": {"highest filled": -11.631, "lowest empty": -1.457}, "ωB97M-V_dipole_D": 4.9, "ωB97M-V_SMD_solvation_energy_kJ_per_mol": -52.8, "CCSD_T1_diagnostic": 0.0364, "B3LYP-D4_zero_point_energy_kJ_per_mol": 88.1, "symmetry_number": 2, "searched": {"relaxations by the learned potential": 264, "constitutions ranked by DFT": 10, "forms that DFT began to relax": 7}, "its_clusters_with_outer_waters": [{"hydrogen_bonds_given_to_the_outer_waters": 2, "hydrogen_bonds_taken_from_them": 3, "ωB97M-V_charge_on_them_e": 0.17, "B3LYP-D4_bonds_to_the_centre_Å": {"O": [1.57, 1.574], "OH": [1.712, 1.745]}, "ωB97M-V_chemical_potential_less_that_with_no_outer_waters_kJ_per_mol": 12.2}, {"hydrogen_bonds_given_to_the_outer_waters": 2, "hydrogen_bonds_taken_from_them": 3, "ωB97M-V_charge_on_them_e": 0.18, "B3LYP-D4_bonds_to_the_centre_Å": {"O": [1.571, 1.579], "OH": [1.722, 1.729]}, "ωB97M-V_chemical_potential_less_that_with_no_outer_waters_kJ_per_mol": 8.1}]}, {"species": "C₄H₆O₆", "spin": "singlet", "the_ligands'_movable_protons_are_on": {"carboxyl O": 2, "alcohol O": 2}, "most_positive_proton": {"on": "O", "ωB97M-V_charge_e": 0.438, "B3LYP-D4_bond_length_Å": 0.977}, "ωB97M-V_most_negative_donor's_charge_e": -0.63, "ωB97M-V_levels_eV": {"highest filled": -10.452, "lowest empty": 0.773}, "ωB97M-V_dipole_D": 5.71, "ωB97M-V_SMD_solvation_energy_kJ_per_mol": -78.4, "CCSD_T1_diagnostic": 0.0147, "B3LYP-D4_zero_point_energy_kJ_per_mol": 299.2, "symmetry_number": 1, "searched": {"relaxations by the learned potential": 220, "constitutions ranked by DFT": 1, "forms that DFT began to relax": 5}, "its_clusters_with_outer_waters": [{"hydrogen_bonds_given_to_the_outer_waters": 3, "hydrogen_bonds_taken_from_them": 6, "ωB97M-V_charge_on_them_e": 0.05, "ωB97M-V_chemical_potential_less_that_with_no_outer_waters_kJ_per_mol": 4.9}, {"hydrogen_bonds_given_to_the_outer_waters": 4, "hydrogen_bonds_taken_from_them": 5, "ωB97M-V_charge_on_them_e": 0.13, "ωB97M-V_chemical_potential_less_that_with_no_outer_waters_kJ_per_mol": 5.6}, {"hydrogen_bonds_given_to_the_outer_waters": 3, "hydrogen_bonds_taken_from_them": 4, "ωB97M-V_charge_on_them_e": 0.14, "ωB97M-V_chemical_potential_less_that_with_no_outer_waters_kJ_per_mol": -3.9}]}, {"species": "[CrO₂(C₄H₅O₆)(OH)]", "spin": "singlet", "coordination_number": 4, "shape": "tetrahedral", "bonds_to_the_centre": [{"donor": "alcohol O of C₄H₅O₆", "B3LYP-D4_lengths_Å": [1.745], "ωB97M-V_bond_orders": [0.81]}, {"donor": "O", "B3LYP-D4_lengths_Å": [1.565, 1.567], "ωB97M-V_bond_orders": [1.8, 1.8]}, {"donor": "OH", "B3LYP-D4_lengths_Å": [1.748], "ωB97M-V_bond_orders": [0.86]}], "ωB97M-V_charges_e": {"Cr": 1.47, "C₄H₅O₆": -0.28, "OH": -0.29, "O, on average": -0.45}, "the_ligands'_movable_protons_are_on": {"carboxyl O": 2, "alcohol O": 1}, "most_positive_proton": {"on": "O", "ωB97M-V_charge_e": 0.44, "B3LYP-D4_bond_length_Å": 0.978}, "ωB97M-V_levels_eV": {"highest filled": -10.564, "lowest empty": -1.536}, "ωB97M-V_dipole_D": 11.59, "ωB97M-V_SMD_solvation_energy_kJ_per_mol": -107.8, "CCSD_T1_diagnostic": 0.0272, "B3LYP-D4_zero_point_energy_kJ_per_mol": 327.2, "symmetry_number": 1, "searched": {"relaxations by the learned potential": 264, "constitutions ranked by DFT": 26, "forms that DFT began to relax": 9}, "B3LYP-D4_harmonic_wavenumbers_cm⁻¹": "42 47 56 63 82 104 114 164 190 222 260 272 287 324 332 351 361 399 477 496 518 562 616 649 673 698 732 743 804 852 889 922 1000 1054 1055 1092 1135 1182 1198 1224 1254 1297 1304 1354 1394 1402 1773 1788 3051 3109 3563 3683 3690 3792", "B3LYP-D4_atoms_Å": "Cr 0.000 0.000 0.000; O -2.525 0.326 -1.578; C -2.668 -0.862 -1.768; O -3.775 -1.429 -2.218; C -1.572 -1.886 -1.460; O -0.358 -1.240 -1.174; C -1.340 -2.860 -2.625; O -0.994 -2.149 -3.795; C -0.223 -3.844 -2.243; O -0.291 -4.569 -1.272; O 0.822 -3.850 -3.054; H -1.910 -2.462 -0.579; H -2.254 -3.455 -2.764; O 0.056 1.592 -0.720; O 1.435 -0.282 0.563; O -1.067 -0.067 1.143; H -1.543 -2.451 -4.535; H -4.464 -0.753 -2.373; H -0.830 1.967 -0.890; H 0.667 -3.186 -3.763", "its_clusters_with_outer_waters": [{"hydrogen_bonds_given_to_the_outer_waters": 4, "hydrogen_bonds_taken_from_them": 3, "ωB97M-V_charge_on_them_e": 0.32, "B3LYP-D4_bonds_to_the_centre_Å": {"alcohol O of C₄H₅O₆": [1.754], "O": [1.571, 1.573], "OH": [1.725]}, "ωB97M-V_chemical_potential_less_that_with_no_outer_waters_kJ_per_mol": -16.3}], "the_first_cluster's_B3LYP-D4_atoms_Å": "Cr 0.000 0.000 0.000; O -2.246 -0.072 -1.710; C -2.105 -1.195 -2.158; O -3.004 -1.843 -2.853; C -0.811 -1.969 -1.896; O 0.159 -1.100 -1.357; C -0.257 -2.603 -3.179; O -0.168 -1.628 -4.176; C 1.080 -3.290 -2.855; O 1.106 -4.263 -2.116; O 2.183 -2.817 -3.387; H -1.042 -2.767 -1.168; H -0.948 -3.412 -3.467; O -0.320 1.640 -0.426; O 1.413 0.002 0.686; O -1.080 -0.556 0.999; H -0.210 -2.050 -5.080; H -3.818 -1.232 -3.021; H -1.292 1.982 -0.530; H 2.115 -1.991 -3.967; O 2.611 -0.747 -4.940; H 1.972 -0.004 -4.843; H 3.497 -0.397 -4.677; O 0.491 0.991 -4.454; H 0.802 1.508 -3.671; H 0.165 0.125 -4.123; O 2.286 -2.031 -7.320; H 2.477 -1.502 -6.505; H 2.342 -1.401 -8.053; O -4.644 1.295 0.476; H -4.402 0.342 0.591; H -4.847 1.613 1.369; O 5.116 0.119 -4.230; H 5.249 0.101 -3.268; H 5.294 1.040 -4.480; O -1.841 2.224 -5.212; H -2.138 1.764 -6.012; H -0.996 1.772 -4.958; O -3.862 -1.326 0.702; H -2.899 -1.195 0.787; H -4.130 -1.740 1.537; O -0.218 -2.778 -6.564; H 0.658 -2.513 -6.948; H -0.885 -2.396 -7.154; O -3.837 2.230 -3.303; H -3.402 2.397 -2.441; H -3.104 2.215 -3.964; O -2.660 2.628 -0.713; H -2.668 3.539 -0.380; H -3.381 2.145 -0.214; O 1.435 2.529 -2.389; H 0.827 2.328 -1.645; H 1.290 3.467 -2.586; O -4.965 -0.231 -3.252; H -4.563 0.684 -3.286; H -5.404 -0.355 -4.108"}], "notes_on_the_results": {"doubts": ["[CrO₂(OH)₂]: CCSD's T1 diagnostic is large, at 0.036, so CCSD(T) is less sure than usual.", "[CrO₂(OH)₂]: Other clusters with outer waters were dropped as DFT relaxed them (in 6 attempts, a hydroxide or hydronium ion split off), so any that lasted may be untypical."]}, "run_times": ["a search by a learned potential (OrbMol-v2, with a cheap continuum), with single points by B3LYP-D4 in C-PCM water in PySCF, 2 runs (3 to 13 atoms): 18 to 126 s each on 8 vCPUs (AMD EPYC).", "relaxation of the likeliest forms by B3LYP-D4 in C-PCM water, in PySCF, 3 runs (3 to 10 atoms): 17 to 197 s each on 4 vCPUs (AMD EPYC).", "a search by a learned potential (OrbMol-v2, with a cheap continuum), with single points and forces by B3LYP-D4 in C-PCM water in PySCF (13 atoms): 96 s on 8 vCPUs (Intel Xeon).", "vibrations by B3LYP-D4 in C-PCM water, in PySCF, 2 runs (3 to 7 atoms): 5 to 105 s each on 4 vCPUs (AMD EPYC).", "def2-TZVPD single points in PySCF, in four functionals in SMD water, and in ωB97M-V also in C-PCM and a vacuum, 10 runs (3 to 20 atoms): 11 to 1,979 s each on 4 vCPUs (AMD EPYC).", "a search for forms with more bound waters by a learned potential (OrbMol-v2, with a cheap continuum), with single points by B3LYP-D4 in C-PCM water in PySCF, 2 runs (10 to 23 atoms): 20 to 79 s each on 8 vCPUs (AMD EPYC, Intel Xeon).", "a search of outer waters by a learned potential (OrbMol-v2, with a cheap continuum), 7 runs (43 to 56 atoms): 416 to 1,250 s each on 32 vCPUs (AMD EPYC, Intel Xeon).", "relaxation with outer waters by B3LYP-D4 in C-PCM water, in PySCF, 11 runs (43 to 56 atoms): 500 to 2,884 s each on 16 vCPUs (AMD EPYC, Intel Xeon).", "a search of outer waters by a learned potential (OrbMol-v2, with a cheap continuum), with a closed-shell stand-in for the centre, 4 runs (43 to 56 atoms): 817 to 1,307 s each on 32 vCPUs (AMD EPYC).", "vibrations with outer waters by B3LYP-D4 in C-PCM water, in PySCF, 11 runs (43 to 56 atoms): 1,365 to 4,251 s each on 32 vCPUs (AMD EPYC, Intel Xeon).", "def2-TZVPD single points in PySCF, in three functionals in SMD water, 5 runs (43 to 52 atoms): 872 to 1,033 s each on 16 vCPUs (AMD EPYC, Intel Xeon).", "a search by a learned potential (OrbMol-v2, with a cheap continuum), with single points by B3LYP-D4 in C-PCM water in PySCF (16 atoms): 230 s on 16 vCPUs (AMD EPYC).", "relaxation of the likeliest forms by B3LYP-D4 in C-PCM water, in PySCF, 2 runs (16 to 23 atoms): 200 to 1,028 s each on 8 vCPUs (AMD EPYC).", "vibrations by B3LYP-D4 in C-PCM water, in PySCF, 2 runs (16 to 20 atoms): 182 to 554 s each on 16 vCPUs (AMD EPYC).", "a search by a learned potential (OrbMol-v2, with a cheap continuum), with single points and forces by B3LYP-D4 in C-PCM water in PySCF (23 atoms): 656 s on 16 vCPUs (AMD EPYC).", "def2-TZVPD single points in PySCF, in three functionals in SMD water (56 atoms): 1,423 s on 32 vCPUs (AMD EPYC)."]}